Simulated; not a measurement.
{"formula": "HfTiS4", "space_group": "P2/m", "property": "Seebeck coefficient against doping and temperature", "of": {"carriers": "holes"}, "method": {"name": "Boltzmann equation at a constant relaxation time, on HSE06's bands with spin–orbit coupling, as our own script fitted them to its levels and r²SCAN's", "program": "The DFT code and BoltzTraP2 26.3.1", "known_error": "In our tests on 16 doped crystals with gaps under 1 eV in r²SCAN, it missed 66 measured coefficients by 20 μV/K in the median, and nine in ten by under 70."}, "notes": ["BoltzTraP2 interpolated the bands from 615 k-points that symmetry leaves distinct, and misses further points near the edges by about 1 meV.", "Each mass is that of one parabolic band with as many holes and the same conductivity or Seebeck coefficient. Those are of the holes alone, and count the undoped crystal's own among them.", "The values without an axis are for grains of all orientations side by side. In so low a symmetry the axes are the conductivity's principal ones, which are found anew at each doping and temperature.", "While one sign of carrier conducts, the coefficient depends on how the relaxation time changes with energy, and not on its length. The second set of values has scattering in proportion to the density of states, which in doped crystals missed measurements by more, nearly always falling short, and sometimes had the wrong sign.", "The highest power factor is sought among the dopings of 10¹⁷ to 10²¹ per cm³ that give the coefficient the carriers' own sign, and leave the Fermi level within 0.5 eV of the gap.", "Doping only moves the Fermi level in the static crystal's bands, which is crude at 10²¹ per cm³. Phonon drag and polarons are left out, and whether the crystal can be so doped or so heated isn't calculated."], "caution": "Some of these results are doubtful; see the notes after them.", "structure": {"cell": {"a": 6.107, "b": 3.527, "c": 5.803, "beta": 90.07}, "sites": [["Hf", "1a", 0, 0, 0], ["Ti", "1e", 0.5, 0.5, 0], ["S", "2m", 0.344, 0, 0.2415], ["S", "2n", 0.1769, 0.5, 0.7517]], "relaxed_in": "r²SCAN+rVV10", "starting_structure": "a calculated one from the Alexandria database"}, "values": {"net_doping_per_cm3": [1e+18, 1e+19, 1e+20, 1e+21], "seebeck_coefficient_microvolt_per_K": {"300 K": [571, 373, 183, 50], "600 K": [652, 454, 259, 95], "900 K": [599, 502, 307, 129]}, "seebeck_coefficient_with_scattering_by_density_of_states_microvolt_per_K": {"300 K": [516, 323, 154, 29], "600 K": [611, 413, 221, 64], "900 K": [594, 460, 266, 94]}, "seebeck_coefficient_by_axis_microvolt_per_K": {"best conducting": {"300 K": [556, 359, 168, 32], "600 K": [627, 429, 233, 67], "900 K": [650, 471, 275, 98]}, "second": {"300 K": [593, 396, 204, 61], "600 K": [679, 481, 284, 111], "900 K": [519, 528, 332, 145]}, "third": {"300 K": [596, 398, 205, 63], "600 K": [682, 484, 287, 112], "900 K": [600, 530, 336, 148]}}, "conductivity_over_relaxation_time_1e18_per_ohm_m_s": {"300 K": [0.043, 0.43, 4.3, 41], "600 K": [0.042, 0.42, 4.2, 41], "900 K": [0.048, 0.41, 4.1, 40]}, "conductivity_over_relaxation_time_by_axis_1e18_per_ohm_m_s": {"best conducting": {"300 K": [0.08, 0.8, 7.6, 48], "600 K": [0.067, 0.67, 6.5, 46], "900 K": [0.063, 0.57, 5.6, 43]}, "second": {"300 K": [0.026, 0.26, 2.7, 37], "600 K": [0.031, 0.31, 3.2, 38], "900 K": [0.041, 0.34, 3.5, 39]}, "third": {"300 K": [0.024, 0.24, 2.5, 36], "600 K": [0.029, 0.29, 3.0, 37], "900 K": [0.04, 0.33, 3.3, 38]}}, "undoped_seebeck_coefficient_microvolt_per_K": {"600 K": 127, "900 K": 107}, "undoped_seebeck_coefficient_with_scattering_by_density_of_states_microvolt_per_K": {"600 K": 249, "900 K": 276}, "undoped_seebeck_coefficient_by_axis_microvolt_per_K": {"best conducting": {"600 K": -389, "900 K": -214}, "second": {"600 K": 865, "900 K": 24}, "third": {"600 K": -40, "900 K": 634}}, "undoped_conductivity_over_relaxation_time_1e18_per_ohm_m_s": {"600 K": 0.00035, "900 K": 0.023}, "undoped_conductivity_over_relaxation_time_by_axis_1e18_per_ohm_m_s": {"best conducting": {"600 K": 0.0004, "900 K": 0.027}, "second": {"600 K": 0.00035, "900 K": 0.021}, "third": {"600 K": 0.00029, "900 K": 0.02}}, "undoped_carriers_of_each_sign_per_cm3": {"600 K": 4700000000000000.0, "900 K": 3.2e+17}, "fermi_level_below_the_valence_band_top_eV": {"300 K": [-0.1, -0.04, 0.03, 0.21], "600 K": [-0.26, -0.14, -0.01, 0.2], "900 K": [-0.43, -0.26, -0.07, 0.18]}, "conductivity_mass_in_electron_masses": {"300 K": [0.65, 0.65, 0.66, 0.69], "600 K": [0.67, 0.67, 0.67, 0.7], "900 K": [0.68, 0.68, 0.68, 0.71]}, "seebeck_mass_in_electron_masses": {"300 K": [1.8, 1.8, 1.8, 1.7], "600 K": [1.7, 1.7, 1.7, 1.7], "900 K": [1.7, 1.7, 1.7, 1.7]}, "highest_power_factor_over_relaxation_time_1e10_W_per_m_K2_s": {"300 K": 15, "600 K": 38, "900 K": 67}, "doping_at_that_power_factor_per_cm3": {"300 K": 2e+20, "600 K": 5e+20, "900 K": 8e+20}, "seebeck_coefficient_at_that_power_factor_microvolt_per_K": {"300 K": 147, "600 K": 135, "900 K": 142}, "gap_of_these_bands_eV": 1.08}, "ground_state": {"method": "r²SCAN+rVV10", "program": "dft", "energy_above_hull_meV_per_atom": 18, "magnetic_order": "none"}, "notes_on_the_results": {"notes": ["The bands are r²SCAN's, corrected by a fit to HSE06's own levels at 63 k-points. Near the edges the fit misses a point that is left out of it by about 4 meV, on average.", "The bands have a gap of 1.08 eV, against a gap of 0.55 eV in r²SCAN with spin–orbit coupling.", "Within 0.3 eV of their top, the valence bands have maxima at Γ (one valley, shared by 2 bands) and at Γ (one valley, 0.18 eV lower).", "The undoped crystal's own electrons and holes change the coefficient by 10 μV/K or more up to 10¹⁸ per cm³ at 900 K, and the second set's often at heavier doping and lower temperature too. Those values hang on the gap, and on giving electrons and holes the same relaxation time.", "The undoped values hang on the gap, and the coefficient above all on the assumption that electrons and holes have the same relaxation time. At 600 K they hold only for a perfect crystal, since a real one's defects can outnumber so few carriers. At 300 K the gap is too wide for the sums to give them.", "The remaining notes are on the crystal's structure and ground state.", "At its size, the gap in r²SCAN+rVV10 is typically 20 to 40% too narrow, by our tests, and can be under half the real one."]}, "run_times": {"this_property": ["r²SCAN single point, 2 runs (6 atoms): 6 s (72 k-points) and 12 s (288 k-points) on 4 vCPUs (AMD EPYC).", "r²SCAN single point with band energies (6 atoms, 180 k-points, bands at 290 k-points): 9 s on 16 vCPUs (AMD EPYC).", "r²SCAN single point with band energies (6 atoms, 180 k-points, bands at 66 k-points): 11 s on 4 vCPUs (AMD EPYC).", "r²SCAN+SOC single point with band energies, 8 runs (6 atoms, 144 k-points): from 5 s (bands at 20 k-points) to 65 s (bands at 148 k-points) on 16 vCPUs, summing to 2.8 min.", "Gaussian-process model of a hybrid's correction to the bands, 3 runs: 2 to 3 s each on 4 vCPUs (Intel Xeon), summing to 8 s.", "HSE06+SOC single point with band energies, 2 runs (6 atoms, 54 k-points, light settings): 51 s (bands at 24 k-points) and 98 s (bands at 19 k-points) on 16 vCPUs (Intel Xeon).", "BoltzTraP2, band interpolation and Boltzmann transport (6 atoms, 6 bands, 615 irreducible k-points): 8 s on 4 vCPUs (Intel Xeon).", "BoltzTraP2, band interpolation and search for valleys (6 atoms, 6 bands, 615 irreducible k-points): 7 s on 4 vCPUs (Intel Xeon).", "Together these used 90 vCPU-minutes."]}}